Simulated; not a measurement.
{"formula": "Na2ReO3", "space_group": "P6_3/mcm", "property": "lattice thermal conductivity", "of": {"temperature_K": 300}, "method": {"name": "the phonons' Boltzmann equation with three-phonon, four-phonon and isotope scattering, and wave-like tunnelling between branches, on forces from r²SCAN", "program": "The DFT code, phono3py 4.13 and FourPhonon 1.3, with our own scripts for the force constants", "known_error": "In our test of r²SCAN near 300 K on 44 crystals that are bonded in three dimensions, it lay typically 13% above single crystals' measured values and 50% above polycrystals', and one in ten was off by a factor of 2."}, "notes": ["The crystal is taken as perfectly ordered, and any mixing of its elements on one kind of site, as in a solid solution, would usually lower the conductivity, and greatly if their masses differ widely.", "The conductivity is a mean over directions, for the perfect lattice as it is at 0 K, whether or not that survives to this temperature.", "The force constants were fitted to the forces in 46 randomly displaced supercells, with Born charges found by perturbation theory with r²SCAN.", "The strongest bonds set the cubic forces' share, which says little of a loosely held atom.", "The carriers' medians are weighted by the heat that each mode carries, and that of the free path needn't be the product of the other two. These medians follow whichever modes still carry the heat, so more scattering can raise them.", "Branches are counted from the lowest at each wavevector.", "The phonons' mesh has 243 wavevectors, and a listed mode's share of the heat is that of all its equivalent wavevectors together. The modes nearest Γ also stand for the longer waves that the mesh misses, so their shares, and those of the lowest frequencies, depend on the mesh.", "Tunnelling between branches is in the conductivity, and is left out of the shares of the heat and of the medians.", "An element's sites are numbered in the order in which the structure lists them.", "Wavevectors q are in the reciprocal axes of the conventional cell.", "The values leave out spin–orbit coupling.", "The remaining notes are on the crystal's structure and ground state.", "The gap in r²SCAN is typically 20 to 30% too narrow, by our tests."], "structure": {"cell": {"a": 5.551, "c": 12.112}, "sites": [["Na", "4c", "1/3", "2/3", 0.25], ["Na", "4d", "1/3", "2/3", 0], ["Re", "4e", 0, 0, 0.1552], ["O", "12k", 0.3195, 0, 0.1235]], "relaxed_in": "r²SCAN", "starting_structure": "a calculated one from the Materials Project"}, "values": {"conductivity_W_per_m_K": 3.2, "conductivity_by_axis_W_per_m_K": {"a": 3.4, "b": 3.4, "c": 2.8}, "isotopically_pure_conductivity_W_per_m_K": 3.2, "conductivity_in_100_nm_grains_W_per_m_K": 2.2, "conductivity_by_axis_within_one_100_nm_grain_W_per_m_K": {"a": 2.4, "b": 2.4, "c": 2.0}, "frequency_below_which_heat_is_carried_in_100_nm_grains_cm-1": {"50%": 59, "90%": 744}, "percent_of_heat_by_the_lowest_three_branches_in_100_nm_grains": 50, "lattice_thermal_diffusivity_mm2_per_s": 1.3, "isochoric_heat_capacity_MJ_per_m3_K": 2.49, "heat_carriers": {"median_free_path_nm": 25, "median_speed_km_per_s": 2.4, "median_lifetime_ps": 10, "percent_of_heat_capacity_that_carries_half_the_heat": 0.76}, "frequency_below_which_heat_is_carried_cm-1": {"50%": 45, "90%": 295}, "percent_of_heat_by_frequency_cm-1": {"0 to 100": 81, "100 to 200": 6, "200 to 300": 4, "300 to 400": 1, "400 to 500": 0, "500 to 600": 0, "600 to 700": 0, "700 to 800": 6, "over 800": 2}, "percent_of_heat_by_branch": {"1": 10, "2": 36, "3": 17, "4": 11, "5": 4, "6": 2, "7 to 72": 20}, "modes_that_carry_the_most_heat": [{"branch": 2, "at": "q = (1/9, 0, 1/3)", "equivalent_wavevectors": 12, "frequency_cm-1": 32, "speed_km_per_s": 2.6, "lifetime_ps": 51, "percent_of_heat": 12.1}, {"branch": 3, "at": "q = (1/9, 0, 0)", "equivalent_wavevectors": 6, "frequency_cm-1": 34, "speed_km_per_s": 4.2, "lifetime_ps": 34, "percent_of_heat": 10.4}, {"branch": 2, "at": "q = (1/9, 0, 0)", "equivalent_wavevectors": 6, "frequency_cm-1": 20, "speed_km_per_s": 2.6, "lifetime_ps": 72, "percent_of_heat": 8.4}, {"branch": 3, "at": "q = (0, 0, 1/3)", "equivalent_wavevectors": 2, "frequency_cm-1": 38, "speed_km_per_s": 3.9, "lifetime_ps": 27, "percent_of_heat": 3.4}, {"branch": 4, "at": "q = (1/9, 0, 1/3)", "equivalent_wavevectors": 12, "frequency_cm-1": 47, "speed_km_per_s": 3.4, "lifetime_ps": 7.2, "percent_of_heat": 3.1}, {"branch": 2, "at": "q = (1/9, 1/9, 1/3)", "equivalent_wavevectors": 12, "frequency_cm-1": 42, "speed_km_per_s": 2.4, "lifetime_ps": 15, "percent_of_heat": 2.5}, {"branch": 2, "at": "q = (1/9, 1/9, 0)", "equivalent_wavevectors": 6, "frequency_cm-1": 34, "speed_km_per_s": 2.5, "lifetime_ps": 27, "percent_of_heat": 2.3}, {"branch": 1, "at": "q = (1/9, 0, 1/3)", "equivalent_wavevectors": 12, "frequency_cm-1": 29, "speed_km_per_s": 2.3, "lifetime_ps": 10, "percent_of_heat": 2.1}], "heat_capacity_weighted_anharmonic_linewidth_percent_of_frequency": 3.2, "cubic_forces_at_classical_thermal_displacements_percent_of_harmonic": 16, "four_phonon_percent_of_heat_carrying_phonons_scattering": 12, "tunnelling_percent_of_conductivity": 8}, "ground_state": {"method": "r²SCAN", "program": "dft", "energy_above_hull_meV_per_atom": 0, "magnetic_order": "none"}, "notes_on_the_results": {"notes": ["The conductivity would be 21% higher without four-phonon scattering, and unchanged in the relaxation-time approximation.", "Our own correction for the longest sound waves, which phono3py's mesh samples poorly, gives 15% of the conductivity.", "The grains' walls are taken to scatter every phonon. The conductivity in grains includes 0.27 W/(m K) of tunnelling, which was calculated again with the walls' scattering added to the modes' widths. The values by axis within one grain include tunnelling.", "Tunnelling isn't calculated again for the mean values without four-phonon scattering and with one isotope of each element, but is held at 0.27 W/(m K).", "By the fitted force constants, the lowest optical mode at Γ is 48 cm⁻¹, moving the atoms mostly perpendicular to c, with 72% of its kinetic energy on Re, 17% on O and 12% on Na (12% on Na1); and the lowest mode of the waves that double the cell, at A, is 31 cm⁻¹, moving the atoms mostly perpendicular to c, with 67% of its kinetic energy on Re, 17% on O and 15% on Na. Under 40 cm⁻¹ the fit can be off by tens of cm⁻¹, and can hide a weak instability. A mode can be low because its atoms are heavy, so these shares needn't show which atom is held most loosely.", "A separate calculation of its harmonic spectrum, by frozen waves, found no imaginary mode at its own wavevectors."]}, "run_times": {"this_property": ["Drawing of randomly displaced supercells: 2 s on 4 vCPUs (AMD EPYC).", "r²SCAN single point, 46 runs: from 8 s (120 atoms, 2 k-points) to 58 s (120 atoms, 2×2×2 k-mesh) on 16 vCPUs, summing to 14 min.", "r²SCAN single point, 4 runs (72 atoms, 3 k-points): 17 to 23 s each on 4 vCPUs (Intel Xeon), summing to 86 s.", "r²SCAN DFPT permittivity and Born charges with their ground state (24 atoms, 75 k-points, further k-points of its own for the field's response): 22 s on 16 vCPUs (Intel Xeon).", "phono3py and FourPhonon, phonon Boltzmann transport with three-phonon scattering and randomly sampled four-phonon processes, after a fit of force constants to given forces (24 atoms, 243 three-phonon q-points): 5.0 min on 16 vCPUs (AMD EPYC).", "Together these used 5.2 vCPU-hours."]}}